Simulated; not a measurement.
{"formula": "SrHfSe3", "space_group": "Pnma", "property": "orbital make-up of the electronic states", "method": {"name": "r²SCAN+rVV10, with Löwdin's projections of the states", "program": "our DFT code", "known_error": "In our tests on 61 crystals, our DFT code and VASP agreed within 0.05 eV on a centre and 1 point on a share nine times in ten, but another choice of orbitals often changes a share by 10 to 60% of itself, and typically moves a centre by 0.1 eV, or by 0.3 for an early metal's d and 0.7 for a metal's p."}, "notes": ["Our DFT code projects the states on free atoms' orbitals, made orthogonal by Löwdin's method, and our own script averages over energy, so counts and shares are approximate.", "A shell's centre is the mean energy of the middle 80% of its filled states, over all its element's atoms, and its marks are the means around their 10% and 90% points. Its count includes its share of the bonds, so a formally empty shell has one too.", "Energies are from the valence-band top, and states are counted down to −17 eV. A shell may have gaps between its marks, so its centre is a mean and needn't be a level. Weight in a distant band can pull a mark far out, and the centre too.", "The shares of the highest filled and the lowest empty state are means over any states that are degenerate with them. Those within 0.3 eV can differ, since a flatter band nearby can outweigh that state.", "The rest of the states lies in shells that aren't named, such as most elements' outer s, or in no orbital, as between the atoms. Most metals' empty p shells aren't projected on, so their neighbours' counts and shares take in part of that weight.", "The empty d shell of Sr is projected on for the shares, and not for the counts.", "The d shell of Sr is wide enough to take in part of the neighbours' states, so its weight in the filled states can be too high.", "These states are calculated without spin–orbit coupling, which would split Hf 5d and Se 4p."], "caution": "The crystal's structure or ground state is in some doubt; see the notes after the results.", "values": {"filled_shells": {"Hf 5d": {"electrons_per_atom": 2.6, "centre_eV": null, "lower_mark_eV": null, "upper_mark_eV": -1.7}, "Se 4p": {"electrons_per_atom": 4.9, "centre_eV": -2.68, "lower_mark_eV": -4.5, "upper_mark_eV": -1.1}}, "shares_within_0.3_eV_of_the_valence_band_top_percent": {"Se 4p": 93, "Hf 5d": 4, "Sr 4d": 1, "the rest": 2}, "shares_within_0.3_eV_of_the_conduction_band_bottom_percent": {"Hf 5d": 68, "Sr 4d": 14, "Se 4p": 10, "the rest": 8}, "shares_of_the_highest_filled_state_percent": {"Se 4p": 95, "Hf 5d": 3, "the rest": 2}, "shares_of_the_lowest_empty_state_percent": {"Hf 5d": 66, "Sr 4d": 21, "Se 4p": 7, "the rest": 7}}, "structure": {"cell": {"a": 8.936, "b": 3.94, "c": 14.459}, "sites": [["Sr", "4c", 0.0608, 0.25, 0.1779], ["Hf", "4c", 0.3306, 0.25, 0.9433], ["Se", "4c", 0.2101, 0.25, 0.7825], ["Se", "4c", 0.3387, 0.25, 0.5123], ["Se", "4c", 0.4807, 0.25, 0.1072]], "relaxed_in": "r²SCAN+rVV10", "starting_structure": "a calculated one from the Alexandria database"}, "ground_state": {"method": "r²SCAN+rVV10", "program": "our DFT code", "energy_above_hull_meV_per_atom": 2, "magnetic_order": "none"}, "notes_on_the_results": {"notes": ["Part of Hf 5d lies far down, among the s bands, which pull its lower mark down to −10.9 eV, and can pull its centre too, which comes out at −3.80 eV, so neither is given as a value.", "The remaining notes are on the crystal's structure and ground state.", "At its size, the gap in r²SCAN+rVV10 is typically 20 to 40% too narrow, by our tests, and can be under half the real one."]}, "run_times": {"this_property": ["Our DFT code, r²SCAN+rVV10 single point with density of states, 2 runs (20 atoms, 96 k-points, 392-point k-mesh for the density of states): 84 s to 1.9 min each on 16 vCPUs (AMD EPYC).", "Of these, the runs added for the analysis of the shells (methods run: r²SCAN+rVV10) used 22 vCPU-minutes.", "Of these, the runs added for the analysis of the band edges (methods run: r²SCAN+rVV10) used 30 vCPU-minutes.", "A calculation may also rest on runs that weren't added for it."]}}